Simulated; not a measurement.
{"material": "amorphous Ti₀.₉Be₀.₁O₁.₉ on GaN", "family": "amorphous insulators on GaN and silicon carbide", "design": {"channel": "GaN", "host": "Ti", "guest": "Be", "share": 0.1, "nitrogen": 0}, "what": "one periodic stack of amorphous Ti₀.₉Be₀.₁O₁.₉ and GaN(0001), with two interfaces", "formula": "Be4Ga120Ti35H18N120O83", "method": "Quenched from the melt with the learned potential PET-MAD, and partly relaxed in r²SCAN with the channel's inner planes held. The barriers use this stack's line-up, HSE06 edges for the channel, and dielectric-dependent PBE0 edges for the vibrating glass. The channel is two mirrored halves, whose backs are capped with hydrogen and face each other across a gap.", "check_against_measurements": {"summary": "Barriers for holes were compared with 18 photoemission values from three groups, mostly of simple oxides on GaN. A change of insulator within one group's values was 0.63 eV off, against 1.03 eV for predicting no change, but among the metal oxides alone it was hardly better than predicting no change. Barriers for electrons failed the same check (1.6 eV off, no better than no change), and oxynitrides, the interface's own dipole and the other properties are unchecked.", "properties": {"barrier for holes": {"bar": "missed, with an error in a change of 0.63 eV, where 0.5 was allowed and predicting no change gives 1.03", "least_change_taken_as_resolved": "0.65 eV"}}, "failed": {"barrier for electrons": "an error in a change of 1.63 eV, against a bar of 0.50 and 1.60 for predicting no change"}}, "known_limit": "Against 12 measured cases on GaN and SiC, ten of this method's conduction edges were within about 0.8 eV, as often high as low. MgO's was about 3 eV too low, and that of an oxide of Al and Ti 1.5 eV too high. So a change in the barrier for electrons between insulators was no better than predicting none.", "caveats": ["By our own rule, a cell is partly crystallised if its cations' strongest Bragg peak is over half a perfect crystal's. Glassy ones have 0.15 to 0.4 of it, and some lie between.", "The hybrid's gaps of these glasses can miss those of real films by about 2 eV either way. Silica's is 9.9 eV against a measured 8.9 (Afanas'ev and Stesmans, 2000), and MgO's barriers on GaN are 2.3 eV for holes and 0.1 for electrons, against a measured 1.2 and 2.8 (Supardan and colleagues, 2019)."], "against_photoemission": "This very pair wasn't compared. In the check's TiO₂ on GaN, the insulator's conduction edge over the channel's valence edge is 0.53 eV above one group's measured value, and the barrier for holes is 0.34 eV above one group's measured value. This design may miss by another amount.", "quench_ps": 14.4, "partly_crystallised": false, "strongest_bragg_peak_of_the_cations": 0.203, "barriers_ev": {"electrons": 0.418, "holes": 1.167}, "r2scan_gap_at_one_k_point_ev": 2.147, "largest_force_left_ev_angstrom": 0.243, "structure_from_learned_potential": {"lattice_angstrom": [[9.567, 5.524, 0.0], [-9.567, 5.524, 0.0], [0.0, 0.0, 45.246]], "sites_fractional": [["Ga", 0.9939, 0.5026, 0.621], ["Ga", 0.1624, 0.8316, 0.6193], ["Ga", 0.9902, 0.9924, 0.6222], ["Ga", 0.1568, 0.3279, 0.6219], ["Ga", 0.3288, 0.6637, 0.6186], ["Ga", 0.3287, 0.1624, 0.619], ["Ga", 0.4947, 0.4955, 0.6224], ["Ga", 0.6616, 0.8316, 0.6205], ["Ga", 0.494, 0.9966, 0.619], ["Ga", 0.6634, 0.3274, 0.6195], ["Ga", 0.8255, 0.662, 0.6199], ["Ga", 0.8256, 0.1612, 0.6192], ["N", 0.1624, 0.6648, 0.6058], ["N", 0.3291, 0.9976, 0.6047], ["N", 0.1591, 0.1613, 0.6077], ["N", 0.3266, 0.4929, 0.6073], ["N", 0.4964, 0.8315, 0.6052], ["N", 0.4968, 0.331, 0.6062], ["N", 0.6584, 0.6626, 0.6065], ["N", 0.8285, 0.997, 0.6057], ["N", 0.66, 0.1619, 0.6048], ["N", 0.8259, 0.4961, 0.6056], ["N", 0.994, 0.8287, 0.6062], ["N", 0.9926, 0.3333, 0.6071], ["Ga", 0.166, 0.6665, 0.5627], ["Ga", 0.3332, 0.9998, 0.5622], ["Ga", 0.1651, 0.1656, 0.5636], ["Ga", 0.3328, 0.4985, 0.5635], ["Ga", 0.5003, 0.8335, 0.5625], ["Ga", 0.5, 0.3336, 0.563], ["Ga", 0.6652, 0.6659, 0.5633], ["Ga", 0.8328, 0.9993, 0.5629], ["Ga", 0.6658, 0.1662, 0.5623], ["Ga", 0.8325, 0.4996, 0.5627], ["Ga", 0.9992, 0.833, 0.5631], ["Ga", 0.9991, 0.3338, 0.5634], ["N", 0.0, 0.5, 0.5486], ["N", 0.1667, 0.8333, 0.5486], ["N", 0.0, 0.0, 0.5486], ["N", 0.1667, 0.3333, 0.5486], ["N", 0.3333, 0.6667, 0.5486], ["N", 0.3333, 0.1667, 0.5486], ["N", 0.5, 0.5, 0.5486], ["N", 0.6667, 0.8333, 0.5486], ["N", 0.5, 0.0, 0.5486], ["N", 0.6667, 0.3333, 0.5486], ["N", 0.8333, 0.6667, 0.5486], ["N", 0.8333, 0.1667, 0.5486], ["Ga", 0.0, 0.5, 0.5053], ["Ga", 0.1667, 0.8333, 0.5053], ["Ga", 0.0, 0.0, 0.5053], ["Ga", 0.1667, 0.3333, 0.5053], ["Ga", 0.3333, 0.6667, 0.5053], ["Ga", 0.3333, 0.1667, 0.5053], ["Ga", 0.5, 0.5, 0.5053], ["Ga", 0.6667, 0.8333, 0.5053], ["Ga", 0.5, 0.0, 0.5053], ["Ga", 0.6667, 0.3333, 0.5053], ["Ga", 0.8333, 0.6667, 0.5053], ["Ga", 0.8333, 0.1667, 0.5053], ["N", 0.1667, 0.6667, 0.4912], ["N", 0.3333, 1.0, 0.4912], ["N", 0.1667, 0.1667, 0.4912], ["N", 0.3333, 0.5, 0.4912], ["N", 0.5, 0.8333, 0.4912], ["N", 0.5, 0.3333, 0.4912], ["N", 0.6667, 0.6667, 0.4912], ["N", 0.8333, 1.0, 0.4912], ["N", 0.6667, 0.1667, 0.4912], ["N", 0.8333, 0.5, 0.4912], ["N", 0.0, 0.8333, 0.4912], ["N", 1.0, 0.3333, 0.4912], ["Ga", 0.1667, 0.6667, 0.4479], ["Ga", 0.3333, 1.0, 0.4479], ["Ga", 0.1667, 0.1667, 0.4479], ["Ga", 0.3333, 0.5, 0.4479], ["Ga", 0.5, 0.8333, 0.4479], ["Ga", 0.5, 0.3333, 0.4479], ["Ga", 0.6667, 0.6667, 0.4479], ["Ga", 0.8333, 1.0, 0.4479], ["Ga", 0.6667, 0.1667, 0.4479], ["Ga", 0.8333, 0.5, 0.4479], ["Ga", 0.0, 0.8333, 0.4479], ["Ga", 1.0, 0.3333, 0.4479], ["N", 0.0, 0.5, 0.4338], ["N", 0.1667, 0.8333, 0.4338], ["N", 0.0, 0.0, 0.4338], ["N", 0.1667, 0.3333, 0.4338], ["N", 0.3333, 0.6667, 0.4338], ["N", 0.3333, 0.1667, 0.4338], ["N", 0.5, 0.5, 0.4338], ["N", 0.6667, 0.8333, 0.4338], ["N", 0.5, 0.0, 0.4338], ["N", 0.6667, 0.3333, 0.4338], ["N", 0.8333, 0.6667, 0.4338], ["N", 0.8333, 0.1667, 0.4338], ["Ga", 0.0, 0.5, 0.3905], ["Ga", 0.1667, 0.8333, 0.3905], ["Ga", 0.0, 0.0, 0.3905], ["Ga", 0.1667, 0.3333, 0.3905], ["Ga", 0.3333, 0.6667, 0.3905], ["Ga", 0.3333, 0.1667, 0.3905], ["Ga", 0.5, 0.5, 0.3905], ["Ga", 0.6667, 0.8333, 0.3905], ["Ga", 0.5, 0.0, 0.3905], ["Ga", 0.6667, 0.3333, 0.3905], ["Ga", 0.8333, 0.6667, 0.3905], ["Ga", 0.8333, 0.1667, 0.3905], ["N", 0.1667, 0.6667, 0.3764], ["N", 0.3333, 1.0, 0.3764], ["N", 0.1667, 0.1667, 0.3764], ["N", 0.3333, 0.5, 0.3764], ["N", 0.5, 0.8333, 0.3764], ["N", 0.5, 0.3333, 0.3764], ["N", 0.6667, 0.6667, 0.3764], ["N", 0.8333, 1.0, 0.3764], ["N", 0.6667, 0.1667, 0.3764], ["N", 0.8333, 0.5, 0.3764], ["N", 0.0, 0.8333, 0.3764], ["N", 1.0, 0.3333, 0.3764], ["H", 0.3333, 1.0, 0.3538], ["H", 0.1667, 0.1667, 0.3538], ["H", 0.3333, 0.5, 0.3538], ["H", 0.5, 0.8333, 0.3538], ["H", 0.6667, 0.6667, 0.3538], ["H", 0.6667, 0.1667, 0.3538], ["H", 0.8333, 0.5, 0.3538], ["H", 0.0, 0.8333, 0.3538], ["H", 1.0, 0.3333, 0.3538], ["Ga", 0.9966, 0.4996, 0.9981], ["Ga", 0.1659, 0.8298, 0.9984], ["Ga", 0.9899, 0.9959, 0.9972], ["Ga", 0.1631, 0.3299, 0.0003], ["Ga", 0.329, 0.6622, 0.0003], ["Ga", 0.3276, 0.161, 0.0001], ["Ga", 0.4983, 0.5009, 0.9975], ["Ga", 0.66, 0.8304, 0.0036], ["Ga", 0.4971, 0.9995, 0.0015], ["Ga", 0.6686, 0.3327, 0.9988], ["Ga", 0.8282, 0.6648, 0.0007], ["Ga", 0.8269, 0.1598, 0.0001], ["N", 0.1622, 0.663, 0.0138], ["N", 0.3282, 0.9956, 0.015], ["N", 0.1593, 0.1607, 0.0132], ["N", 0.3324, 0.4967, 0.014], ["N", 0.4912, 0.8303, 0.0151], ["N", 0.4987, 0.3327, 0.0115], ["N", 0.6605, 0.6624, 0.015], ["N", 0.8294, 0.9976, 0.0155], ["N", 0.6647, 0.1665, 0.0149], ["N", 0.8317, 0.4992, 0.0139], ["N", 0.9988, 0.8326, 0.012], ["N", 0.9948, 0.331, 0.0125], ["Ga", 0.1659, 0.6664, 0.0569], ["Ga", 0.3324, 0.999, 0.0575], ["Ga", 0.1652, 0.1653, 0.0567], ["Ga", 0.3341, 0.4998, 0.0571], ["Ga", 0.4983, 0.833, 0.0579], ["Ga", 0.5003, 0.3338, 0.0562], ["Ga", 0.6655, 0.6652, 0.0577], ["Ga", 0.834, 0.0004, 0.0578], ["Ga", 0.6668, 0.167, 0.0575], ["Ga", 0.8335, 0.4996, 0.057], ["Ga", 0.0006, 0.834, 0.0563], ["Ga", 0.9992, 0.3334, 0.0566], ["N", 0.0, 0.5, 0.0715], ["N", 0.1667, 0.8333, 0.0715], ["N", 0.0, 0.0, 0.0715], ["N", 0.1667, 0.3333, 0.0715], ["N", 0.3333, 0.6667, 0.0715], ["N", 0.3333, 0.1667, 0.0715], ["N", 0.5, 0.5, 0.0715], ["N", 0.6667, 0.8333, 0.0715], ["N", 0.5, 0.0, 0.0715], ["N", 0.6667, 0.3333, 0.0715], ["N", 0.8333, 0.6667, 0.0715], ["N", 0.8333, 0.1667, 0.0715], ["Ga", 0.0, 0.5, 0.1148], ["Ga", 0.1667, 0.8333, 0.1148], ["Ga", 0.0, 0.0, 0.1148], ["Ga", 0.1667, 0.3333, 0.1148], ["Ga", 0.3333, 0.6667, 0.1148], ["Ga", 0.3333, 0.1667, 0.1148], ["Ga", 0.5, 0.5, 0.1148], ["Ga", 0.6667, 0.8333, 0.1148], ["Ga", 0.5, 0.0, 0.1148], ["Ga", 0.6667, 0.3333, 0.1148], ["Ga", 0.8333, 0.6667, 0.1148], ["Ga", 0.8333, 0.1667, 0.1148], ["N", 0.1667, 0.6667, 0.129], ["N", 0.3333, 1.0, 0.129], ["N", 0.1667, 0.1667, 0.129], ["N", 0.3333, 0.5, 0.129], ["N", 0.5, 0.8333, 0.129], ["N", 0.5, 0.3333, 0.129], ["N", 0.6667, 0.6667, 0.129], ["N", 0.8333, 1.0, 0.129], ["N", 0.6667, 0.1667, 0.129], ["N", 0.8333, 0.5, 0.129], ["N", 0.0, 0.8333, 0.129], ["N", 1.0, 0.3333, 0.129], ["Ga", 0.1667, 0.6667, 0.1722], ["Ga", 0.3333, 1.0, 0.1722], ["Ga", 0.1667, 0.1667, 0.1722], ["Ga", 0.3333, 0.5, 0.1722], ["Ga", 0.5, 0.8333, 0.1722], ["Ga", 0.5, 0.3333, 0.1722], ["Ga", 0.6667, 0.6667, 0.1722], ["Ga", 0.8333, 1.0, 0.1722], ["Ga", 0.6667, 0.1667, 0.1722], ["Ga", 0.8333, 0.5, 0.1722], ["Ga", 0.0, 0.8333, 0.1722], ["Ga", 1.0, 0.3333, 0.1722], ["N", 0.0, 0.5, 0.1863], ["N", 0.1667, 0.8333, 0.1863], ["N", 0.0, 0.0, 0.1863], ["N", 0.1667, 0.3333, 0.1863], ["N", 0.3333, 0.6667, 0.1863], ["N", 0.3333, 0.1667, 0.1863], ["N", 0.5, 0.5, 0.1863], ["N", 0.6667, 0.8333, 0.1863], ["N", 0.5, 0.0, 0.1863], ["N", 0.6667, 0.3333, 0.1863], ["N", 0.8333, 0.6667, 0.1863], ["N", 0.8333, 0.1667, 0.1863], ["Ga", 0.0, 0.5, 0.2296], ["Ga", 0.1667, 0.8333, 0.2296], ["Ga", 0.0, 0.0, 0.2296], ["Ga", 0.1667, 0.3333, 0.2296], ["Ga", 0.3333, 0.6667, 0.2296], ["Ga", 0.3333, 0.1667, 0.2296], ["Ga", 0.5, 0.5, 0.2296], ["Ga", 0.6667, 0.8333, 0.2296], ["Ga", 0.5, 0.0, 0.2296], ["Ga", 0.6667, 0.3333, 0.2296], ["Ga", 0.8333, 0.6667, 0.2296], ["Ga", 0.8333, 0.1667, 0.2296], ["N", 0.1667, 0.6667, 0.2438], ["N", 0.3333, 1.0, 0.2438], ["N", 0.1667, 0.1667, 0.2438], ["N", 0.3333, 0.5, 0.2438], ["N", 0.5, 0.8333, 0.2438], ["N", 0.5, 0.3333, 0.2438], ["N", 0.6667, 0.6667, 0.2438], ["N", 0.8333, 1.0, 0.2438], ["N", 0.6667, 0.1667, 0.2438], ["N", 0.8333, 0.5, 0.2438], ["N", 0.0, 0.8333, 0.2438], ["N", 1.0, 0.3333, 0.2438], ["H", 0.3333, 1.0, 0.2663], ["H", 0.1667, 0.1667, 0.2663], ["H", 0.3333, 0.5, 0.2663], ["H", 0.5, 0.8333, 0.2663], ["H", 0.6667, 0.6667, 0.2663], ["H", 0.6667, 0.1667, 0.2663], ["H", 0.8333, 0.5, 0.2663], ["H", 0.0, 0.8333, 0.2663], ["H", 1.0, 0.3333, 0.2663], ["Ti", 0.6724, 0.6144, 0.9315], ["Ti", 0.8749, 0.4248, 0.7382], ["O", 0.7091, 0.1155, 0.8482], ["O", 0.4208, 0.0462, 0.7585], ["Ti", 0.3337, 0.0037, 0.9384], ["Ti", 0.4783, 0.8133, 0.6792], ["O", 0.7591, 0.326, 0.8111], ["O", 0.6407, 0.8116, 0.8213], ["O", 0.1995, 0.8268, 0.9573], ["Ti", 0.8083, 0.8681, 0.8413], ["O", 0.9348, 0.9051, 0.8121], ["Ti", 0.8879, 0.4695, 0.9239], ["O", 0.3668, 0.5664, 0.8002], ["O", 0.766, 0.7023, 0.7683], ["O", 0.6389, 0.0643, 0.7923], ["O", 0.7654, 0.4646, 0.7108], ["O", 0.9591, 0.7856, 0.705], ["O", 0.5026, 0.0331, 0.9612], ["Ti", 0.5807, 0.3338, 0.8145], ["O", 0.7347, 0.7822, 0.9162], ["Be", 0.2467, 0.1704, 0.8972], ["O", 0.2667, 0.0455, 0.904], ["O", 0.9309, 0.9792, 0.9583], ["O", 0.4907, 0.5129, 0.9541], ["O", 0.4122, 0.8374, 0.8124], ["O", 0.3198, 0.8354, 0.7077], ["O", 0.1781, 0.3356, 0.9598], ["O", 0.3452, 0.6776, 0.659], ["O", 0.9369, 0.9576, 0.6609], ["Ti", 0.1209, 0.475, 0.8716], ["O", 0.655, 0.3007, 0.661], ["O", 0.4958, 0.7213, 0.7115], ["O", 0.9826, 0.548, 0.6597], ["O", 0.1837, 0.8712, 0.6592], ["O", 0.0811, 0.5101, 0.8284], ["Ti", 0.3068, 0.4515, 0.9359], ["O", 0.0029, 0.5263, 0.957], ["O", 0.2976, 0.3225, 0.9071], ["O", 0.452, 0.9712, 0.8668], ["O", 0.4767, 0.5256, 0.7545], ["Ti", 0.6684, 0.1665, 0.9392], ["O", 0.6214, 0.0026, 0.7122], ["O", 0.7078, 0.5144, 0.8242], ["Ti", 0.9064, 0.6082, 0.687], ["O", 0.7833, 0.6419, 0.9615], ["O", 0.0357, 0.5751, 0.7192], ["Ti", 0.4973, 0.7561, 0.7954], ["O", 0.2692, 0.4578, 0.8572], ["O", 0.0996, 0.8062, 0.7529], ["O", 0.6446, 0.6035, 0.7129], ["O", 0.7611, 0.5284, 0.9099], ["Ti", 0.7685, 0.9359, 0.94], ["Ti", 0.5008, 0.3082, 0.6791], ["Be", 0.0687, 0.9002, 0.7288], ["O", 0.9947, 0.3019, 0.8741], ["O", 0.7701, 0.129, 0.6584], ["Be", 0.4988, 0.9598, 0.9], ["O", 0.3542, 0.1576, 0.66], ["O", 0.0542, 0.2014, 0.725], ["O", 0.6345, 0.825, 0.9638], ["O", 0.2328, 0.6464, 0.7666], ["Ti", 0.5734, 0.0357, 0.7518], ["O", 0.2542, 0.4672, 0.7098], ["O", 0.5024, 0.1589, 0.7055], ["Ti", 0.3714, 0.394, 0.785], ["O", 0.7984, 0.7229, 0.8608], ["O", 0.5411, 0.3574, 0.7752], ["Ti", 0.3699, 0.1593, 0.7369], ["O", 0.8855, 0.3036, 0.7028], ["O", 0.9844, 0.6913, 0.8061], ["O", 0.7361, 0.2239, 0.7501], ["O", 0.1764, 0.3391, 0.785], ["O", 0.8752, 0.5126, 0.8603], ["O", 0.5462, 0.5309, 0.8836], ["Ti", 0.1878, 0.7241, 0.7368], ["Ti", 0.3864, 0.3951, 0.8656], ["O", 0.0518, 0.5736, 0.9023], ["Ti", 0.2175, 0.6781, 0.9317], ["Ti", 0.4329, 0.1389, 0.8722], ["Ti", 0.9462, 0.8022, 0.782], ["O", 0.4276, 0.3773, 0.8224], ["O", 0.8131, 0.2891, 0.9104], ["Ti", 0.7049, 0.1773, 0.6878], ["O", 0.9169, 0.1356, 0.7838], ["O", 0.9816, 0.405, 0.7728], ["Ti", 0.1632, 0.499, 0.7928], ["O", 0.5626, 0.8567, 0.7591], ["O", 0.8044, 0.6545, 0.6608], ["O", 0.3057, 0.6274, 0.9597], ["O", 0.4651, 0.1325, 0.8263], ["O", 0.2954, 0.1927, 0.8639], ["O", 0.6391, 0.8168, 0.6614], ["O", 0.4846, 0.4546, 0.6629], ["Ti", 0.3199, 0.9788, 0.6831], ["O", 0.475, 0.977, 0.6607], ["O", 0.4282, 0.3339, 0.7151], ["Ti", 0.8116, 0.1372, 0.8791], ["Ti", 0.7167, 0.5368, 0.8678], ["Ti", 0.0655, 0.1502, 0.7614], ["Ti", 0.4472, 0.5299, 0.7137], ["Ti", 0.0798, 0.336, 0.6979], ["O", 0.1087, 0.3024, 0.6614], ["Ti", 0.817, 0.2234, 0.7865], ["O", 0.8645, 0.0114, 0.8686], ["O", 0.7767, 0.8898, 0.7163], ["O", 0.6714, 0.0117, 0.9088], ["Ti", 0.5297, 0.0104, 0.8292], ["O", 0.5119, 0.1173, 0.9107], ["O", 0.5677, 0.3219, 0.864], ["Be", 0.6314, 0.8577, 0.7271], ["O", 0.2446, 0.5376, 0.9085], ["O", 0.2246, 0.0234, 0.7154], ["O", 0.7082, 0.3294, 0.9582], ["O", 0.7865, 0.1193, 0.9597], ["Ti", 0.6726, 0.5385, 0.7484], ["O", 0.3106, 0.1223, 0.9605], ["O", 0.8141, 0.5034, 0.7641], ["O", 0.2716, 0.2074, 0.7643], ["Ti", 0.8165, 0.8237, 0.6853], ["O", 0.3578, 0.8362, 0.9157], ["O", 0.0159, 0.9672, 0.7548], ["Ti", 0.8966, 0.5181, 0.8217]]}, "structure_after_r2scan": {"lattice_angstrom": [[9.567, 5.524, 0.0], [-9.567, 5.524, 0.0], [0.0, 0.0, 45.246]], "sites_fractional": [["Ga", 0.0012, 0.5053, 0.6198], ["Ga", 0.168, 0.835, 0.6199], ["Ga", 0.9967, 0.9968, 0.6219], ["Ga", 0.1636, 0.3303, 0.6211], ["Ga", 0.3344, 0.6666, 0.6189], ["Ga", 0.3322, 0.1647, 0.6185], ["Ga", 0.4997, 0.5003, 0.6234], ["Ga", 0.6671, 0.8355, 0.6203], ["Ga", 0.499, 0.9983, 0.6186], ["Ga", 0.6677, 0.3308, 0.6187], ["Ga", 0.8326, 0.6657, 0.6209], ["Ga", 0.8328, 0.1678, 0.6193], ["N", 0.1694, 0.6694, 0.6057], ["N", 0.3338, 0.0002, 0.6048], ["N", 0.1637, 0.1634, 0.6068], ["N", 0.333, 0.4968, 0.6073], ["N", 0.5009, 0.8332, 0.6048], ["N", 0.5002, 0.3354, 0.6065], ["N", 0.6649, 0.6656, 0.6074], ["N", 0.8338, 0.0018, 0.6061], ["N", 0.6649, 0.1644, 0.6049], ["N", 0.832, 0.5, 0.6058], ["N", 0.9994, 0.8318, 0.6064], ["N", 0.0005, 0.337, 0.6065], ["Ga", 0.1672, 0.6674, 0.5627], ["Ga", 0.3334, 0.9998, 0.5622], ["Ga", 0.1656, 0.1658, 0.5632], ["Ga", 0.3337, 0.4991, 0.5635], ["Ga", 0.5005, 0.8336, 0.5623], ["Ga", 0.5002, 0.3345, 0.5632], ["Ga", 0.666, 0.666, 0.5637], ["Ga", 0.8335, 0.0002, 0.5631], ["Ga", 0.6664, 0.1662, 0.5622], ["Ga", 0.8333, 0.5005, 0.5628], ["Ga", 0.9998, 0.8333, 0.5632], ["Ga", 0.0003, 0.3341, 0.5631], ["N", 0.0, 0.5, 0.5486], ["N", 0.1667, 0.8333, 0.5486], ["N", 0.0, 0.0, 0.5486], ["N", 0.1667, 0.3333, 0.5486], ["N", 0.3333, 0.6667, 0.5486], ["N", 0.3333, 0.1667, 0.5486], ["N", 0.5, 0.5, 0.5486], ["N", 0.6667, 0.8333, 0.5486], ["N", 0.5, 0.0, 0.5486], ["N", 0.6667, 0.3333, 0.5486], ["N", 0.8333, 0.6667, 0.5486], ["N", 0.8333, 0.1667, 0.5486], ["Ga", 0.0, 0.5, 0.5053], ["Ga", 0.1667, 0.8333, 0.5053], ["Ga", 0.0, 0.0, 0.5053], ["Ga", 0.1667, 0.3333, 0.5053], ["Ga", 0.3333, 0.6667, 0.5053], ["Ga", 0.3333, 0.1667, 0.5053], ["Ga", 0.5, 0.5, 0.5053], ["Ga", 0.6667, 0.8333, 0.5053], ["Ga", 0.5, 0.0, 0.5053], ["Ga", 0.6667, 0.3333, 0.5053], ["Ga", 0.8333, 0.6667, 0.5053], ["Ga", 0.8333, 0.1667, 0.5053], ["N", 0.1667, 0.6667, 0.4912], ["N", 0.3333, 1.0, 0.4912], ["N", 0.1667, 0.1667, 0.4912], ["N", 0.3333, 0.5, 0.4912], ["N", 0.5, 0.8333, 0.4912], ["N", 0.5, 0.3333, 0.4912], ["N", 0.6667, 0.6667, 0.4912], ["N", 0.8333, 1.0, 0.4912], ["N", 0.6667, 0.1667, 0.4912], ["N", 0.8333, 0.5, 0.4912], ["N", 0.0, 0.8333, 0.4912], ["N", 1.0, 0.3333, 0.4912], ["Ga", 0.1667, 0.6667, 0.4479], ["Ga", 0.3333, 1.0, 0.4479], ["Ga", 0.1667, 0.1667, 0.4479], ["Ga", 0.3333, 0.5, 0.4479], ["Ga", 0.5, 0.8333, 0.4479], ["Ga", 0.5, 0.3333, 0.4479], ["Ga", 0.6667, 0.6667, 0.4479], ["Ga", 0.8333, 1.0, 0.4479], ["Ga", 0.6667, 0.1667, 0.4479], ["Ga", 0.8333, 0.5, 0.4479], ["Ga", 0.0, 0.8333, 0.4479], ["Ga", 1.0, 0.3333, 0.4479], ["N", 0.0, 0.5, 0.4338], ["N", 0.1667, 0.8333, 0.4338], ["N", 0.0, 0.0, 0.4338], ["N", 0.1667, 0.3333, 0.4338], ["N", 0.3333, 0.6667, 0.4338], ["N", 0.3333, 0.1667, 0.4338], ["N", 0.5, 0.5, 0.4338], ["N", 0.6667, 0.8333, 0.4338], ["N", 0.5, 0.0, 0.4338], ["N", 0.6667, 0.3333, 0.4338], ["N", 0.8333, 0.6667, 0.4338], ["N", 0.8333, 0.1667, 0.4338], ["Ga", 0.0, 0.5, 0.3905], ["Ga", 0.1667, 0.8333, 0.3905], ["Ga", 0.0, 0.0, 0.3905], ["Ga", 0.1667, 0.3333, 0.3905], ["Ga", 0.3333, 0.6667, 0.3905], ["Ga", 0.3333, 0.1667, 0.3905], ["Ga", 0.5, 0.5, 0.3905], ["Ga", 0.6667, 0.8333, 0.3905], ["Ga", 0.5, 0.0, 0.3905], ["Ga", 0.6667, 0.3333, 0.3905], ["Ga", 0.8333, 0.6667, 0.3905], ["Ga", 0.8333, 0.1667, 0.3905], ["N", 0.1667, 0.6667, 0.3764], ["N", 0.3333, 1.0, 0.3764], ["N", 0.1667, 0.1667, 0.3764], ["N", 0.3333, 0.5, 0.3764], ["N", 0.5, 0.8333, 0.3764], ["N", 0.5, 0.3333, 0.3764], ["N", 0.6667, 0.6667, 0.3764], ["N", 0.8333, 1.0, 0.3764], ["N", 0.6667, 0.1667, 0.3764], ["N", 0.8333, 0.5, 0.3764], ["N", 0.0, 0.8333, 0.3764], ["N", 1.0, 0.3333, 0.3764], ["H", 0.3333, 1.0, 0.3538], ["H", 0.1667, 0.1667, 0.3538], ["H", 0.3333, 0.5, 0.3538], ["H", 0.5, 0.8333, 0.3538], ["H", 0.6667, 0.6667, 0.3538], ["H", 0.6667, 0.1667, 0.3538], ["H", 0.8333, 0.5, 0.3538], ["H", 0.0, 0.8333, 0.3538], ["H", 1.0, 0.3333, 0.3538], ["Ga", 0.999, 0.5023, 0.9969], ["Ga", 0.174, 0.8334, 0.9976], ["Ga", 0.9952, 0.9992, 0.9977], ["Ga", 0.1683, 0.3333, 0.9998], ["Ga", 0.334, 0.6644, 0.0005], ["Ga", 0.332, 0.1637, 1.0], ["Ga", 0.5038, 0.504, 0.9986], ["Ga", 0.6646, 0.8338, 0.0034], ["Ga", 0.5037, 0.0039, 0.0013], ["Ga", 0.6703, 0.3346, 0.0004], ["Ga", 0.8339, 0.6686, 0.0017], ["Ga", 0.8324, 0.1636, 0.0009], ["N", 0.1656, 0.6647, 0.0131], ["N", 0.3338, 0.9986, 0.0146], ["N", 0.1643, 0.1643, 0.0131], ["N", 0.3364, 0.4989, 0.0142], ["N", 0.4959, 0.8334, 0.0149], ["N", 0.5009, 0.3347, 0.0124], ["N", 0.6652, 0.6662, 0.0153], ["N", 0.8338, 0.9999, 0.0157], ["N", 0.6696, 0.1692, 0.0156], ["N", 0.8362, 0.5021, 0.0141], ["N", 0.0065, 0.8365, 0.012], ["N", 0.0008, 0.3358, 0.0122], ["Ga", 0.166, 0.6665, 0.0565], ["Ga", 0.3329, 0.9992, 0.0573], ["Ga", 0.1658, 0.1659, 0.0566], ["Ga", 0.3342, 0.4999, 0.0572], ["Ga", 0.4988, 0.8334, 0.0578], ["Ga", 0.5001, 0.3338, 0.0566], ["Ga", 0.6658, 0.6658, 0.0579], ["Ga", 0.8342, 0.0005, 0.058], ["Ga", 0.6671, 0.1669, 0.0579], ["Ga", 0.8343, 0.5001, 0.0571], ["Ga", 0.0021, 0.8349, 0.0563], ["Ga", 0.0002, 0.3344, 0.0564], ["N", 0.0, 0.5, 0.0715], ["N", 0.1667, 0.8333, 0.0715], ["N", 0.0, 0.0, 0.0715], ["N", 0.1667, 0.3333, 0.0715], ["N", 0.3333, 0.6667, 0.0715], ["N", 0.3333, 0.1667, 0.0715], ["N", 0.5, 0.5, 0.0715], ["N", 0.6667, 0.8333, 0.0715], ["N", 0.5, 0.0, 0.0715], ["N", 0.6667, 0.3333, 0.0715], ["N", 0.8333, 0.6667, 0.0715], ["N", 0.8333, 0.1667, 0.0715], ["Ga", 0.0, 0.5, 0.1148], ["Ga", 0.1667, 0.8333, 0.1148], ["Ga", 0.0, 0.0, 0.1148], ["Ga", 0.1667, 0.3333, 0.1148], ["Ga", 0.3333, 0.6667, 0.1148], ["Ga", 0.3333, 0.1667, 0.1148], ["Ga", 0.5, 0.5, 0.1148], ["Ga", 0.6667, 0.8333, 0.1148], ["Ga", 0.5, 0.0, 0.1148], ["Ga", 0.6667, 0.3333, 0.1148], ["Ga", 0.8333, 0.6667, 0.1148], ["Ga", 0.8333, 0.1667, 0.1148], ["N", 0.1667, 0.6667, 0.129], ["N", 0.3333, 1.0, 0.129], ["N", 0.1667, 0.1667, 0.129], ["N", 0.3333, 0.5, 0.129], ["N", 0.5, 0.8333, 0.129], ["N", 0.5, 0.3333, 0.129], ["N", 0.6667, 0.6667, 0.129], ["N", 0.8333, 1.0, 0.129], ["N", 0.6667, 0.1667, 0.129], ["N", 0.8333, 0.5, 0.129], ["N", 0.0, 0.8333, 0.129], ["N", 1.0, 0.3333, 0.129], ["Ga", 0.1667, 0.6667, 0.1722], ["Ga", 0.3333, 1.0, 0.1722], ["Ga", 0.1667, 0.1667, 0.1722], ["Ga", 0.3333, 0.5, 0.1722], ["Ga", 0.5, 0.8333, 0.1722], ["Ga", 0.5, 0.3333, 0.1722], ["Ga", 0.6667, 0.6667, 0.1722], ["Ga", 0.8333, 1.0, 0.1722], ["Ga", 0.6667, 0.1667, 0.1722], ["Ga", 0.8333, 0.5, 0.1722], ["Ga", 0.0, 0.8333, 0.1722], ["Ga", 1.0, 0.3333, 0.1722], ["N", 0.0, 0.5, 0.1863], ["N", 0.1667, 0.8333, 0.1863], ["N", 0.0, 0.0, 0.1863], ["N", 0.1667, 0.3333, 0.1863], ["N", 0.3333, 0.6667, 0.1863], ["N", 0.3333, 0.1667, 0.1863], ["N", 0.5, 0.5, 0.1863], ["N", 0.6667, 0.8333, 0.1863], ["N", 0.5, 0.0, 0.1863], ["N", 0.6667, 0.3333, 0.1863], ["N", 0.8333, 0.6667, 0.1863], ["N", 0.8333, 0.1667, 0.1863], ["Ga", 0.0, 0.5, 0.2296], ["Ga", 0.1667, 0.8333, 0.2296], ["Ga", 0.0, 0.0, 0.2296], ["Ga", 0.1667, 0.3333, 0.2296], ["Ga", 0.3333, 0.6667, 0.2296], ["Ga", 0.3333, 0.1667, 0.2296], ["Ga", 0.5, 0.5, 0.2296], ["Ga", 0.6667, 0.8333, 0.2296], ["Ga", 0.5, 0.0, 0.2296], ["Ga", 0.6667, 0.3333, 0.2296], ["Ga", 0.8333, 0.6667, 0.2296], ["Ga", 0.8333, 0.1667, 0.2296], ["N", 0.1667, 0.6667, 0.2438], ["N", 0.3333, 1.0, 0.2438], ["N", 0.1667, 0.1667, 0.2438], ["N", 0.3333, 0.5, 0.2438], ["N", 0.5, 0.8333, 0.2438], ["N", 0.5, 0.3333, 0.2438], ["N", 0.6667, 0.6667, 0.2438], ["N", 0.8333, 1.0, 0.2438], ["N", 0.6667, 0.1667, 0.2438], ["N", 0.8333, 0.5, 0.2438], ["N", 0.0, 0.8333, 0.2438], ["N", 1.0, 0.3333, 0.2438], ["H", 0.3333, 1.0, 0.2663], ["H", 0.1667, 0.1667, 0.2663], ["H", 0.3333, 0.5, 0.2663], ["H", 0.5, 0.8333, 0.2663], ["H", 0.6667, 0.6667, 0.2663], ["H", 0.6667, 0.1667, 0.2663], ["H", 0.8333, 0.5, 0.2663], ["H", 0.0, 0.8333, 0.2663], ["H", 1.0, 0.3333, 0.2663], ["Ti", 0.6902, 0.6307, 0.9324], ["Ti", 0.9293, 0.447, 0.739], ["O", 0.759, 0.1493, 0.8495], ["O", 0.4778, 0.0807, 0.7574], ["Ti", 0.3597, 0.0167, 0.9384], ["Ti", 0.4935, 0.8202, 0.6786], ["O", 0.8109, 0.3622, 0.8129], ["O", 0.6875, 0.8467, 0.8247], ["O", 0.225, 0.8352, 0.9565], ["Ti", 0.8537, 0.8963, 0.8449], ["O", 0.9805, 0.9286, 0.8161], ["Ti", 0.9295, 0.4983, 0.9184], ["O", 0.415, 0.599, 0.8022], ["O", 0.7949, 0.7321, 0.7744], ["O", 0.6923, 0.0925, 0.7936], ["O", 0.8114, 0.4388, 0.7037], ["O", 0.9868, 0.8002, 0.7069], ["O", 0.5203, 0.0415, 0.9612], ["Ti", 0.6217, 0.3634, 0.8171], ["O", 0.7532, 0.7977, 0.9166], ["Be", 0.2755, 0.1815, 0.8958], ["O", 0.2979, 0.0582, 0.9025], ["O", 0.9461, 0.9927, 0.9586], ["O", 0.5064, 0.5199, 0.9555], ["O", 0.4618, 0.8695, 0.8117], ["O", 0.3536, 0.854, 0.7081], ["O", 0.1929, 0.3436, 0.9593], ["O", 0.3598, 0.6828, 0.6593], ["O", 0.9598, 0.9692, 0.6614], ["Ti", 0.1712, 0.4985, 0.8728], ["O", 0.6596, 0.3153, 0.6598], ["O", 0.5265, 0.7322, 0.7114], ["O", 0.0057, 0.5573, 0.6587], ["O", 0.1941, 0.8712, 0.6601], ["O", 0.1238, 0.5356, 0.8311], ["Ti", 0.3297, 0.4589, 0.9366], ["O", 0.9997, 0.5264, 0.9554], ["O", 0.327, 0.3325, 0.9071], ["O", 0.4958, 0.9949, 0.8665], ["O", 0.5042, 0.5442, 0.7542], ["Ti", 0.6911, 0.1897, 0.9402], ["O", 0.6742, 0.0747, 0.7124], ["O", 0.7523, 0.5398, 0.8285], ["Ti", 0.9362, 0.6132, 0.6869], ["O", 0.7988, 0.6648, 0.9626], ["O", 0.0753, 0.6054, 0.7184], ["Ti", 0.5497, 0.787, 0.797], ["O", 0.3088, 0.4724, 0.8567], ["O", 0.1318, 0.8208, 0.7553], ["O", 0.6859, 0.6097, 0.7152], ["O", 0.7941, 0.5541, 0.9126], ["Ti", 0.7847, 0.9501, 0.9403], ["Ti", 0.5049, 0.3108, 0.6778], ["Be", 0.0954, 0.9108, 0.7312], ["O", 0.0378, 0.3293, 0.8785], ["O", 0.8144, 0.1866, 0.6592], ["Be", 0.5382, 0.9823, 0.8999], ["O", 0.3556, 0.1606, 0.6595], ["O", 0.1086, 0.209, 0.727], ["O", 0.6473, 0.8386, 0.9635], ["O", 0.2758, 0.6715, 0.7671], ["Ti", 0.629, 0.0644, 0.7521], ["O", 0.2901, 0.4808, 0.7099], ["O", 0.5099, 0.1711, 0.7031], ["Ti", 0.4133, 0.4195, 0.7857], ["O", 0.838, 0.7482, 0.8641], ["O", 0.5906, 0.3964, 0.7783], ["Ti", 0.3995, 0.17, 0.7364], ["O", 0.9529, 0.3273, 0.7073], ["O", 0.0132, 0.7015, 0.8079], ["O", 0.7875, 0.258, 0.7532], ["O", 0.2231, 0.373, 0.7846], ["O", 0.9071, 0.526, 0.8672], ["O", 0.5799, 0.55, 0.8866], ["Ti", 0.2247, 0.7476, 0.7377], ["Ti", 0.4233, 0.4087, 0.8673], ["O", 0.1088, 0.61, 0.9018], ["Ti", 0.2604, 0.703, 0.9306], ["Ti", 0.4662, 0.1551, 0.8726], ["Ti", 0.9796, 0.8217, 0.7854], ["O", 0.4706, 0.4038, 0.8239], ["O", 0.8365, 0.308, 0.9112], ["Ti", 0.7582, 0.2396, 0.6895], ["O", 0.9707, 0.1696, 0.7869], ["O", 0.0275, 0.4381, 0.7741], ["Ti", 0.2137, 0.532, 0.7945], ["O", 0.6098, 0.8799, 0.7592], ["O", 0.8308, 0.6674, 0.6622], ["O", 0.3234, 0.6332, 0.9602], ["O", 0.5153, 0.1626, 0.8268], ["O", 0.3283, 0.2077, 0.8628], ["O", 0.6535, 0.8357, 0.6609], ["O", 0.4974, 0.4735, 0.6654], ["Ti", 0.3361, 0.9867, 0.6823], ["O", 0.4833, 0.9784, 0.6598], ["O", 0.4486, 0.3455, 0.7157], ["Ti", 0.8527, 0.1643, 0.8816], ["Ti", 0.7492, 0.5607, 0.8712], ["Ti", 0.1137, 0.1701, 0.7644], ["Ti", 0.4762, 0.537, 0.7113], ["Ti", 0.1203, 0.3343, 0.6986], ["O", 0.14, 0.307, 0.6611], ["Ti", 0.8683, 0.2547, 0.7891], ["O", 0.9105, 0.0401, 0.8717], ["O", 0.8022, 0.9002, 0.717], ["O", 0.704, 0.0316, 0.9084], ["Ti", 0.5812, 0.0412, 0.8295], ["O", 0.5401, 0.1338, 0.911], ["O", 0.5967, 0.3437, 0.8666], ["Be", 0.6577, 0.8397, 0.7299], ["O", 0.2932, 0.5605, 0.9082], ["O", 0.2484, 0.0293, 0.7171], ["O", 0.6976, 0.3301, 0.9602], ["O", 0.8035, 0.1355, 0.9605], ["Ti", 0.7044, 0.5714, 0.753], ["O", 0.325, 0.1282, 0.9602], ["O", 0.8519, 0.5391, 0.7559], ["O", 0.3166, 0.2287, 0.7676], ["Ti", 0.8546, 0.8352, 0.6871], ["O", 0.4, 0.8579, 0.9153], ["O", 0.0499, 0.9821, 0.7582], ["Ti", 0.9412, 0.5401, 0.828]]}, "definitions": "The barrier for holes is the channel's valence edge less the insulator's, and that for electrons is the insulator's conduction edge less the channel's. By our own rule, the glass's valence edge passes over one filled level for every 20 anions, which in oxides usually puts it 0.2 to 0.7 eV under the highest, and with nitrogen can put it further. Its conduction edge passes over up to as many empty levels that are spread over fewer than ten atoms.", "run_times": ["r²SCAN and HSE06 on the channel's crystal (4 atoms): 11 s on 16 vCPUs (Intel Xeon).", "melt, quench and vibrations of the glass with PET-MAD, 6 runs (107 atoms): 1,165 to 1,491 s each on 4 vCPUs (Intel Xeon).", "r²SCAN relaxation of the glass in the DFT code, 6 runs (107 atoms): 322 to 724 s each on 16 vCPUs (Intel Xeon).", "levels of the glass in the DFT code, once with HSE06 and twice with dielectric-dependent PBE0, 6 runs (107 atoms): 495 to 967 s each on 16 vCPUs (Intel Xeon).", "melt and quench of the insulator on the channel with PET-MAD, 10 runs (290 atoms): 1,353 to 1,752 s each on 16 vCPUs (AMD EPYC).", "r²SCAN relaxation of the stack in the DFT code, 10 runs (380 atoms): 423 to 1,025 s each on 16 vCPUs (Intel Xeon)."]}